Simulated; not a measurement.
{"formula": "Re2C", "space_group": "P6_3/mmc", "property": "Bader charges", "method": {"name": "r²SCAN, with Bader's analysis of the density", "program": "our DFT code", "known_error": "In our tests on over 100 crystals, our DFT code's and VASP's mean charges of an element differed by 0.01 e in the median, and by about 0.3 e at most, in perchlorates, where our DFT code's match a calculation with all the electrons."}, "notes": ["A Bader charge is not an oxidation state: in a salt it's usually smaller, and in an alloy it also counts how the atoms share the space.", "Our own script averages the atoms' charges, and gives any maximum of the density on a bond between two like atoms of a non-metal or metalloid to those atoms.", "Electrons between the atoms, as in an electride, count as an atom's unless the density has a maximum there.", "The values leave out spin–orbit coupling."], "structure": {"cell": {"a": 2.846, "c": 9.848}, "sites": [["Re", "4f", "1/3", "2/3", 0.6083], ["C", "2c", "1/3", "2/3", 0.25]], "relaxed_in": "r²SCAN", "starting_structure": "a calculated one from the Materials Project"}, "values": {"mean_charges_e": {"Re": 0.59, "C": -1.17}, "mean_basin_volumes_Å3": {"Re": 13.1, "C": 8.3}}, "ground_state": {"method": "r²SCAN", "program": "our DFT code", "energy_above_hull_meV_per_atom": 0, "magnetic_order": "none"}, "run_times": {"this_property": ["Our DFT code, r²SCAN single point with Bader charges (6 atoms, 1,445 k-points): 16 s on 4 vCPUs (AMD EPYC)."]}}